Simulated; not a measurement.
{"material": "P-6m2 WN(10-10) on Fd-3m TiW(100) [bcc (100)]", "family": "joints between two conductors", "design": {"substrate": "TiW", "film": "WN", "fit": 1}, "method": "One abrupt interface between two stoichiometric slabs in vacuum, at 0 K, with the film strained to the substrate. Indices are on the axes of each space group's standard setting. Each crystal was relaxed beforehand in r²SCAN+rVV10 in VASP. The learned potential PET-MAD ranked its faces and endings, and with D3 chose the arrangement, and but for magnetic metals and some other magnets set the film's thinning and inner displacements and each slab's far face, which DFT holds as they are. r²SCAN+rVV10 in our DFT code (PAW, 480 eV, dipole correction) relaxed up to 6 Å on each side of the interface, and the same atoms of each slab alone, for up to three pairs of endings. The values are those of the pair with the highest work of separation less the cost of its two cuts, which is the potential's less what the bare slabs gain in DFT.", "check_against_measurements": {"summary": "The works were compared with published values for 30 pairs. The 6 pairs of solid elements, whose values rest on estimated surface energies, were 0.27 J/m² off (root mean square), but the 24 of a metal on a carbide, nitride or boride, mostly measured as liquid drops and then raised by 28% (the median by which the solid metals' calculated surface energies exceed their liquids' measured surface tensions), were 1.3 J/m² too high on average, and their differences hardly beat predicting none (1.15 against 1.26 J/m²). The work functions of 41 faces, nearly all of elements, were 0.31 eV off, and 0.11 eV too low on average. Works between other compounds, and the distance, are unchecked. About a fifth of the library was added after this comparison: most of its magnets, ordered alloys and semimetals, every crystal of over 24 atoms, and those with Pr, Nd or a noble gas.", "properties": {"work of separation": {"bar": "missed, with an error in a change of 1.18 J/m², against a bar of 0.45 and 1.44 for predicting no change", "least_change_taken_as_resolved": "1.45 J/m²"}, "contact potential": {"bar": "missed, with an error in a change of 0.41 eV, against a bar of 0.30 and 0.82 for predicting no change", "least_change_taken_as_resolved": "0.45 eV"}}}, "warnings": ["TiW is a small ordered cell, which stands for a crystal whose mixed atoms are usually disordered.", "Nothing tests how far the two crystals would react in time, or whether this interface could be grown. Other faces, endings or oxygen contents can give very different values."], "substrate": {"formula": "TiW", "space_group": "Fd-3m", "lattice_lengths_A": [6.341, 6.341, 6.341], "face": "(100)", "cells_in_the_ending": 1, "outer_planes_before_relaxing": "TiW, TiW at 1.6 Å", "on_the_relaxed_bare_face": "each element's outermost atom lies at a depth of 0.0 Å for Ti and 0.2 Å for W", "bare_work_function_eV": 3.83}, "film": {"formula": "WN", "space_group": "P-6m2", "lattice_lengths_A": [2.845, 2.845, 2.888], "face": "(10-10)", "cells_in_the_ending": 1, "outer_planes_before_relaxing": "N, W at 0.8 Å, N at 2.5 Å", "on_the_relaxed_bare_face": "each element's outermost atom lies at a depth of 0.0 Å for N and 0.7 Å for W", "note": "The lattice lengths are the unstrained crystal's, and the bare levels the strained film's.", "bare_work_function_eV": 5.03}, "fit": "5 cells of WN(10-10) on 2 of TiW(100), with [1-21-6] along [001], in 40.2 Å² and 82 atoms; the film is strained by −0.3% and −1.8% in the plane and +1.2% along its normal", "values": {"work_of_separation_J_per_m2": 3.68, "shortest_distance_across_A": 1.95, "contact_potential_eV": 1.19}, "standard_errors": {}, "definitions": {"work_of_separation_J_per_m2": "The energy to part the interface into two relaxed slabs, with the film still strained.", "shortest_distance_across_A": "The shortest distance between an atom of the substrate and one of the film.", "contact_potential_eV": "The film's work function less the substrate's, on the bare faces that join."}, "search": ["the learned potential PET-MAD, with D3's dispersion, relaxed 32 placings, and has a work of separation of 3.72 J/m² for this one", "TiW ends, before relaxing and in one cell of its face, in TiW, TiW at 1.6 Å", "WN ends, before relaxing and in one cell of its face, in N, W at 0.8 Å, N at 2.5 Å", "TiW's indices are on its ordered cell's axes, and its (100) is the (100) face of its parent bcc"], "other_endings": [], "bonding": "shortest distance across 1.95 Å (N–Ti, the film's atom first); contacts within 1.17 times their covalent radii and 0.7 Å of both atoms' shortest: N–Ti 7.5 per nm² at 1.95–2.29 Å, N–W 9.9 per nm² at 2.11–2.41 Å, W–Ti 2.5 per nm² at 2.64 Å, W–W 2.5 per nm² at 2.87 Å", "structure": {"cell_A": [[4.484, 4.484, 0.0], [-4.484, 4.484, 0.0], [0.0, 0.0, 38.4]], "symbols": "Ti W Ti W Ti W Ti W Ti W Ti W Ti W Ti W Ti W Ti W Ti W Ti W Ti W Ti W Ti W Ti W W N W N W N W N W N W N W N W N W N W N W N W N W N W N W N W N W N W N W N W N W N W N W N W N W N", "substrate_atoms": 32, "positions_from_the_learned_potential_A": [[-2.24, 4.48, 7.44], [-0.0, 2.24, 7.68], [-2.24, 6.72, 9.02], [0.0, 8.97, 9.04], [-0.0, 2.24, 10.61], [-2.24, 4.48, 10.64], [0.0, 0.0, 12.21], [2.24, 2.24, 12.21], [-2.24, 4.48, 13.79], [0.0, 2.24, 13.78], [-2.21, 6.74, 15.39], [4.48, 4.49, 15.38], [0.04, 2.28, 16.87], [-2.25, 4.45, 16.92], [0.04, 0.47, 18.67], [-2.22, 6.71, 18.53], [2.25, 4.48, 7.44], [-0.0, 6.73, 7.68], [2.24, 6.72, 9.02], [0.0, 4.48, 9.04], [-0.0, 6.73, 10.61], [2.24, 4.48, 10.64], [-0.0, 4.48, 12.21], [2.24, 6.73, 12.21], [2.24, 4.49, 13.79], [-0.0, 6.73, 13.79], [2.21, 6.72, 15.4], [-0.0, 4.5, 15.37], [-0.04, 6.81, 16.98], [2.23, 4.52, 16.97], [-0.06, 4.49, 18.5], [2.22, 6.7, 18.52], [-0.94, 6.06, 30.96], [-2.74, 5.16, 30.23], [-2.29, 6.51, 28.57], [0.4, 1.13, 27.72], [-0.94, 6.06, 26.07], [-2.74, 5.16, 25.23], [-2.29, 6.51, 23.59], [0.4, 1.14, 22.78], [-0.94, 6.07, 21.09], [-2.8, 5.22, 20.3], [-1.84, 3.37, 30.96], [0.85, 6.96, 30.23], [-3.19, 3.82, 28.57], [-0.49, 7.41, 27.72], [-1.84, 3.37, 26.07], [0.85, 6.96, 25.23], [-3.17, 3.82, 23.59], [-0.49, 7.37, 22.79], [-1.83, 3.37, 21.11], [0.94, 6.96, 20.3], [1.75, 5.16, 30.96], [-0.05, 4.27, 30.23], [0.4, 5.61, 28.57], [-1.39, 4.72, 27.72], [1.75, 5.16, 26.07], [-0.04, 4.27, 25.23], [0.43, 5.6, 23.58], [-1.39, 4.75, 22.77], [1.76, 5.17, 21.11], [-0.04, 4.28, 20.43], [0.85, 2.47, 30.96], [-0.94, 1.58, 30.23], [-0.5, 2.92, 28.57], [2.2, 6.51, 27.72], [0.85, 2.47, 26.07], [-0.94, 1.58, 25.23], [-0.5, 2.94, 23.58], [2.21, 6.51, 22.77], [0.86, 2.48, 21.11], [-0.97, 1.54, 20.28], [-0.05, 8.75, 30.96], [2.64, 3.37, 30.23], [3.09, 4.72, 28.57], [1.3, 3.82, 27.72], [-0.05, 8.75, 26.07], [2.65, 3.37, 25.23], [3.1, 4.71, 23.58], [1.31, 3.81, 22.78], [-0.03, 8.74, 21.18], [2.67, 3.32, 20.33]], "relaxed_positions_A": [[-2.24, 4.48, 7.44], [-0.0, 2.24, 7.68], [-2.24, 6.72, 9.02], [0.0, 8.97, 9.04], [-0.0, 2.24, 10.61], [-2.24, 4.48, 10.64], [0.0, 0.0, 12.21], [2.24, 2.24, 12.21], [-2.23, 4.49, 13.8], [0.01, 2.25, 13.79], [-2.21, 6.75, 15.4], [4.49, 4.51, 15.39], [0.02, 2.3, 16.89], [-2.25, 4.46, 16.92], [0.08, 0.52, 18.7], [-2.21, 6.72, 18.55], [2.25, 4.48, 7.44], [-0.0, 6.73, 7.68], [2.24, 6.72, 9.02], [0.0, 4.48, 9.04], [-0.0, 6.73, 10.61], [2.24, 4.48, 10.64], [0.0, 4.48, 12.21], [2.24, 6.73, 12.21], [2.24, 4.49, 13.8], [0.0, 6.74, 13.79], [2.22, 6.71, 15.41], [0.0, 4.52, 15.39], [-0.03, 6.84, 17.0], [2.24, 4.52, 16.98], [-0.09, 4.54, 18.53], [2.21, 6.69, 18.55], [-0.93, 6.02, 30.99], [-2.73, 5.12, 30.26], [-2.28, 6.47, 28.59], [0.41, 1.09, 27.74], [-0.93, 6.02, 26.09], [-2.73, 5.12, 25.26], [-2.28, 6.47, 23.61], [0.4, 1.11, 22.81], [-0.94, 6.02, 21.1], [-2.78, 5.18, 20.31], [-1.83, 3.33, 30.99], [0.86, 6.92, 30.26], [-3.18, 3.78, 28.59], [-0.49, 7.37, 27.74], [-1.83, 3.33, 26.09], [0.86, 6.92, 25.26], [-3.17, 3.78, 23.6], [-0.48, 7.32, 22.81], [-1.83, 3.33, 21.15], [0.93, 6.93, 20.32], [1.76, 5.12, 30.99], [-0.04, 4.23, 30.26], [0.41, 5.57, 28.59], [-1.38, 4.68, 27.74], [1.76, 5.12, 26.09], [-0.04, 4.22, 25.26], [0.43, 5.56, 23.6], [-1.38, 4.72, 22.8], [1.76, 5.13, 21.13], [-0.04, 4.22, 20.45], [0.86, 2.43, 30.99], [-0.94, 1.54, 30.26], [-0.49, 2.88, 28.59], [2.2, 6.47, 27.74], [0.86, 2.43, 26.09], [-0.93, 1.53, 25.26], [-0.5, 2.89, 23.6], [2.21, 6.46, 22.8], [0.86, 2.43, 21.13], [-0.97, 1.51, 20.28], [-0.04, 8.71, 30.99], [2.65, 3.33, 30.26], [3.1, 4.68, 28.59], [1.31, 3.78, 27.74], [-0.04, 8.71, 26.09], [2.65, 3.33, 25.26], [3.1, 4.66, 23.58], [1.3, 3.75, 22.8], [-0.02, 8.7, 21.21], [2.65, 3.29, 20.34]], "largest_force_eV_per_A": 0.046}, "run_times": ["structure search with the learned potential PET-MAD and D3 (82 atoms): 95 s on 16 vCPUs (Intel Xeon).", "r²SCAN+rVV10 relaxation of a slab in our DFT code, 3 runs (32 to 82 atoms): 87 to 311 s each on 16 vCPUs (Intel Xeon).", "r²SCAN+rVV10 single point of a slab in our DFT code, 3 runs (32 to 82 atoms): 64 to 268 s each on 16 vCPUs (Intel Xeon)."]}